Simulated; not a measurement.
{"material": "amorphous SiO₂/largely crystalline HfO₂ with an oxide layer of 50% Sc and 50% W", "family": "dipole layers between amorphous silica and largely crystalline hafnia", "design": {"dopant": "W", "codopant": "Sc", "share": 50}, "added_cations_1e14_per_cm2": {"Sc": 3.63, "W": 3.63}, "method": "Learned potentials made this structure. NEP89 quenched the two films, and PET-MAD relaxed them, and then, with every mass set to 25 u, melted the middle of the stack at 5000 K, held it at 3200 K for 4.5 ps, cooled it to 1400 K in 9 ps and then to 100 K, and relaxed it. r²SCAN at 500 eV (PAW, Γ point, dipole correction) then relaxed it for up to 12 steps, towards 0.12 eV/Å. Atoms tagged 0 stayed where the potentials put them, and those tagged 2 moved as one body. The undoped stacks' and crystalline oxides' values were calculated beforehand in the DFT code, with the same PAW files. A threshold shift is the vacuum step of a blank, which is the same stack with a layer of HfO₂, less this stack's.", "check_against_measurements": "This method missed its check: for six elements, differences between mean shifts were 0.32 V off, where 0.25 was allowed and predicting no change gives 0.44. That supports a large change's direction, and not its size. The other quantities are unchecked. Measured with Sc alone, in other stacks: −0.05 V for a whole film of its oxide, with fixed charge taken out (Adachi et al., ECS Transactions 11(4), 157, 2007). No measured shift was compared for W.", "limits": "There is no silicon channel, gate metal or fixed charge, and the layer was put at the interface by hand. The potentials have no explicit long-range electrostatics. PET-MAD's energies favour large dipoles more than r²SCAN's do, so it probably exaggerates differences between layers. The slab's free faces can set its gap. The melt's height is fixed by an assumed volume for each oxide, which the added thickness mostly repeats.", "note": "This is one small glass. Its step scatters from glass to glass by 0.6 to 1.2 V, depending on the layer, so only the mean of many is a prediction. A state's shares are as the DFT code divides it among the atoms, and another division would give other shares.", "zero_of_the_shifts": "The blank only adds HfO₂ to HfO₂, which should shift nothing, yet its vacuum step lies 0.26 ± 0.05 V from that of the stack with no layer, for an unknown cause. So the zero of these shifts is unsure by about that much, and those from the blank were mostly more negative than the measured ones. This layer's mean shift is negative from the blank and positive from the stack with no layer, so the calculation doesn't show which way it moves a threshold.", "threshold_shift_of_all_cells_V": {"mean": -0.121, "standard_error": 0.074, "cells": 128, "mean_from_the_stack_with_no_layer": 0.144}, "r2SCAN": {"vacuum_step_hafnia_less_silica_eV": -1.527, "slab_gap_eV": 3.641, "highest_filled_state_shares": {"Si": 0.02, "O": 0.94, "Hf": 0.01, "W": 0.01, "Sc": 0.03}, "lowest_empty_state_shares": {"Si": 0.03, "O": 0.39, "Hf": 0.0, "W": 0.58, "Sc": 0.0}, "threshold_shift_V": -0.494, "largest_force_left_eV_per_angstrom": 0.078, "dopants": {"Sc": {"effective_coordination_number": 4.58, "oxygen_bond_angstrom": 2.062, "share_of_its_oxygens_on_Si": 0.24, "share_of_its_oxygens_on_Hf": 0.59}, "W": {"effective_coordination_number": 4.3, "oxygen_bond_angstrom": 1.82, "share_of_its_oxygens_on_Si": 0.32, "share_of_its_oxygens_on_Hf": 0.37}}, "Si_O_Si_bridges": 41, "oxygens_on_one_Si": 14, "O_O_bonds": 0}, "structure_from_the_learned_potentials": {"cell_angstrom": [10.5, 10.5, 30.0], "elements": "Si O O Si O O Si O O O O O O O O O O O Si Si O Si O O O O Si Si O O Si O O Si Si O Si O Si Si O O O O Si Si O O O O O O O Si Si O O O Si Si Si O O Si O O O Si O O O Si O Hf Hf O Hf O O O Hf O O Hf O O O O O O Hf Hf Hf O O O O Hf O Hf Hf O O Hf Hf O O Hf O Hf Hf O Hf O Hf O Hf O O O O O Hf O O Hf O O O Hf O O O O O O O O O O O Hf O Hf O O O W O O O O O O O O O O W Sc Sc W Sc W Sc O O O O O", "tags": "11011001011100100110111101100100010001010000011110010010001101101000101011122212211221222112121122221112122112222112111122112212112121122122111211111111111111111111111111", "positions_angstrom": [[5.465, 10.174, 10.985], [3.194, 6.582, 10.042], [6.627, 9.704, 5.564], [0.875, 0.528, 11.666], [8.862, 5.449, 12.274], [6.718, 4.893, 7.758], [4.509, 2.993, 8.471], [5.908, 2.872, 9.265], [7.6, 8.615, 7.856], [0.204, 5.784, 19.093], [6.535, 6.417, 12.428], [6.74, 10.203, 9.947], [5.556, 5.339, 5.421], [1.045, 4.351, 6.082], [4.168, 9.838, 10.05], [8.348, 3.036, 8.421], [1.243, 9.675, 5.695], [7.221, 4.761, 10.367], [2.022, 7.054, 11.062], [0.204, 8.68, 6.471], [5.677, 8.923, 12.015], [8.728, 10.118, 13.206], [2.299, 3.057, 14.296], [0.7, 7.487, 10.232], [4.457, 6.346, 7.54], [10.218, 10.414, 12.634], [6.952, 7.907, 11.942], [7.862, 9.688, 6.641], [9.864, 2.401, 6.384], [1.562, 3.974, 10.934], [4.021, 10.445, 8.581], [7.293, 3.114, 5.973], [2.915, 6.08, 5.448], [0.57, 3.108, 9.986], [3.371, 5.82, 8.603], [4.822, 3.277, 6.892], [7.117, 3.914, 9.002], [1.228, 9.906, 10.527], [1.555, 5.878, 6.337], [7.292, 5.037, 11.966], [3.652, 4.265, 9.02], [3.831, 10.454, 5.46], [1.917, 5.953, 7.918], [3.85, 1.557, 8.67], [6.113, 4.17, 6.419], [2.682, 1.513, 14.041], [7.306, 7.703, 10.357], [8.055, 5.427, 19.35], [7.728, 0.796, 12.759], [1.891, 1.73, 6.313], [5.171, 9.845, 7.599], [9.764, 4.013, 10.41], [8.015, 0.734, 7.129], [0.844, 2.901, 6.818], [7.65, 0.236, 15.928], [9.223, 9.119, 5.963], [2.683, 10.059, 7.745], [0.941, 3.118, 8.431], [0.238, 8.952, 9.677], [7.703, 8.984, 9.454], [2.395, 0.167, 6.258], [2.758, 8.126, 12.066], [8.699, 10.163, 14.836], [8.362, 2.306, 6.95], [5.249, 1.067, 11.734], [4.749, 7.971, 5.541], [0.517, 7.113, 6.08], [4.431, 6.442, 5.926], [9.204, 9.374, 9.943], [0.293, 8.938, 8.078], [2.154, 0.999, 12.554], [5.069, 9.499, 6.0], [10.028, 9.224, 19.035], [6.351, 2.025, 20.395], [9.131, 0.6, 19.116], [3.708, 9.174, 22.76], [4.825, 7.425, 23.049], [6.19, 0.422, 24.521], [9.601, 7.144, 17.136], [3.706, 5.679, 22.76], [4.823, 0.424, 23.046], [10.294, 7.497, 20.954], [10.322, 0.462, 20.926], [7.488, 9.168, 24.149], [3.708, 2.176, 22.758], [2.397, 9.323, 18.514], [8.958, 5.671, 22.76], [6.234, 2.168, 22.562], [8.633, 0.418, 24.571], [6.728, 1.496, 15.349], [9.45, 3.932, 19.1], [2.24, 9.172, 24.153], [1.595, 5.57, 20.578], [3.384, 3.926, 24.572], [2.307, 7.535, 20.481], [5.449, 3.947, 20.631], [8.632, 3.917, 24.57], [4.822, 3.927, 23.046], [8.637, 7.42, 24.577], [7.485, 2.167, 24.147], [3.588, 7.461, 18.837], [6.834, 6.832, 16.133], [5.566, 6.557, 18.578], [2.237, 2.174, 24.148], [6.368, 9.061, 20.448], [0.941, 3.925, 24.522], [8.959, 9.168, 22.76], [1.088, 9.186, 20.395], [3.209, 5.52, 19.259], [10.077, 7.42, 23.052], [10.073, 3.919, 23.047], [0.988, 9.163, 22.569], [7.488, 5.669, 24.149], [1.71, 8.123, 14.916], [9.082, 7.342, 19.326], [3.389, 7.427, 24.579], [1.323, 2.081, 20.468], [7.605, 7.46, 20.789], [5.051, 0.428, 20.885], [7.531, 0.225, 20.3], [6.236, 9.166, 22.565], [6.196, 7.42, 24.523], [3.758, 0.352, 19.123], [2.48, 3.751, 20.755], [6.191, 3.923, 24.521], [2.237, 5.675, 24.152], [2.353, 0.288, 20.667], [0.984, 2.168, 22.564], [3.951, 3.674, 16.803], [6.19, 1.899, 13.251], [6.235, 5.67, 22.564], [4.129, 8.992, 14.478], [0.985, 5.668, 22.567], [10.485, 2.105, 18.915], [8.02, 2.574, 19.487], [3.383, 0.426, 24.571], [8.957, 2.167, 22.757], [4.287, 7.953, 16.851], [0.946, 7.419, 24.528], [0.942, 0.424, 24.522], [10.41, 3.928, 20.885], [6.308, 5.87, 20.37], [5.009, 7.392, 20.934], [10.073, 0.419, 23.047], [4.364, 1.672, 14.282], [2.134, 0.478, 15.141], [1.365, 6.107, 12.263], [0.07, 4.731, 12.001], [7.438, 8.436, 18.528], [8.388, 0.648, 17.282], [4.027, 0.364, 17.061], [6.551, 9.56, 16.289], [8.179, 8.642, 12.728], [0.326, 1.678, 10.666], [4.985, 9.14, 19.004], [5.259, 1.992, 18.706], [6.704, 3.767, 12.788], [2.65, 2.061, 18.884], [3.071, 7.759, 13.873], [2.776, 9.532, 16.284], [2.872, 4.538, 15.299], [6.14, 7.964, 17.179], [4.895, 1.926, 16.397], [0.429, 5.977, 17.015], [3.832, 3.64, 18.992], [1.072, 5.487, 15.411], [0.007, 3.573, 13.22], [3.695, 6.126, 14.27], [1.947, 6.847, 17.523], [10.116, 4.316, 17.236]]}, "structure_after_r2SCAN": {"cell_angstrom": [10.5, 10.5, 30.0], "elements": "Si O O Si O O Si O O O O O O O O O O O Si Si O Si O O O O Si Si O O Si O O Si Si O Si O Si Si O O O O Si Si O O O O O O O Si Si O O O Si Si Si O O Si O O O Si O O O Si O Hf Hf O Hf O O O Hf O O Hf O O O O O O Hf Hf Hf O O O O Hf O Hf Hf O O Hf Hf O O Hf O Hf Hf O Hf O Hf O Hf O O O O O Hf O O Hf O O O Hf O O O O O O O O O O O Hf O Hf O O O W O O O O O O O O O O W Sc Sc W Sc W Sc O O O O O", "tags": "11011001011100100110111101100100010001010000011110010010001101101000101011122212211221222112121122221112122112222112111122112212112121122122111211111111111111111111111111", "positions_angstrom": [[5.518, 10.116, 10.956], [3.214, 6.586, 10.035], [6.627, 9.704, 5.564], [1.027, 0.462, 11.607], [8.972, 5.42, 12.276], [6.718, 4.893, 7.758], [4.509, 2.993, 8.471], [5.9, 2.893, 9.282], [7.6, 8.615, 7.856], [0.389, 5.823, 18.887], [6.647, 6.385, 12.426], [6.788, 10.16, 9.928], [5.556, 5.339, 5.421], [1.045, 4.351, 6.082], [4.205, 9.816, 10.036], [8.348, 3.036, 8.421], [1.243, 9.675, 5.695], [7.299, 4.779, 10.341], [2.041, 7.04, 11.056], [0.204, 8.68, 6.471], [5.747, 8.853, 11.973], [8.882, 10.07, 13.106], [2.558, 3.143, 14.013], [0.702, 7.453, 10.242], [4.457, 6.346, 7.54], [10.392, 10.308, 12.571], [7.047, 7.866, 11.91], [7.862, 9.688, 6.641], [9.864, 2.401, 6.384], [1.615, 3.916, 10.937], [4.021, 10.445, 8.581], [7.293, 3.114, 5.973], [2.915, 6.08, 5.448], [0.61, 3.056, 9.994], [3.371, 5.82, 8.603], [4.822, 3.277, 6.892], [7.117, 3.914, 9.002], [1.341, 9.859, 10.441], [1.555, 5.878, 6.337], [7.406, 5.02, 11.94], [3.652, 4.265, 9.02], [3.831, 10.454, 5.46], [1.917, 5.953, 7.918], [3.85, 1.557, 8.67], [6.113, 4.17, 6.419], [2.867, 1.56, 13.914], [7.387, 7.654, 10.326], [8.248, 5.451, 19.149], [7.893, 0.749, 12.639], [1.891, 1.73, 6.313], [5.171, 9.845, 7.599], [9.803, 3.913, 10.482], [8.015, 0.734, 7.129], [0.844, 2.901, 6.818], [7.831, 0.231, 15.792], [9.223, 9.119, 5.963], [2.683, 10.059, 7.745], [0.941, 3.118, 8.431], [0.275, 8.922, 9.672], [7.76, 8.956, 9.446], [2.395, 0.167, 6.258], [2.762, 8.159, 12.017], [8.895, 10.146, 14.732], [8.362, 2.306, 6.95], [5.344, 1.011, 11.702], [4.749, 7.971, 5.541], [0.517, 7.113, 6.08], [4.431, 6.442, 5.926], [9.25, 9.366, 9.951], [0.293, 8.938, 8.078], [2.32, 0.943, 12.466], [5.069, 9.499, 6.0], [10.219, 9.252, 18.857], [6.561, 2.051, 20.21], [9.335, 0.638, 18.954], [3.916, 9.206, 22.567], [5.033, 7.457, 22.856], [6.398, 0.454, 24.328], [9.79, 7.168, 16.912], [3.914, 5.711, 22.567], [5.031, 0.456, 22.853], [10.502, 7.511, 20.755], [10.526, 0.492, 20.741], [7.697, 9.2, 23.956], [3.916, 2.208, 22.565], [2.574, 9.362, 18.358], [9.166, 5.703, 22.568], [6.442, 2.2, 22.37], [8.841, 0.45, 24.378], [6.928, 1.494, 15.214], [9.654, 3.962, 18.903], [2.448, 9.204, 23.96], [1.776, 5.611, 20.387], [3.592, 3.958, 24.38], [2.509, 7.568, 20.302], [5.658, 3.977, 20.439], [8.841, 3.949, 24.377], [5.031, 3.959, 22.853], [8.846, 7.452, 24.384], [7.693, 2.199, 23.954], [3.769, 7.477, 18.652], [6.987, 6.832, 15.943], [5.749, 6.574, 18.395], [2.445, 2.206, 23.956], [6.569, 9.085, 20.254], [1.149, 3.957, 24.329], [9.168, 9.2, 22.567], [1.292, 9.216, 20.204], [3.407, 5.549, 19.091], [10.285, 7.452, 22.859], [10.281, 3.951, 22.854], [1.196, 9.195, 22.376], [7.696, 5.701, 23.956], [1.875, 8.179, 14.86], [9.282, 7.368, 19.121], [3.597, 7.459, 24.386], [1.53, 2.117, 20.282], [7.815, 7.489, 20.59], [5.259, 0.459, 20.699], [7.727, 0.25, 20.115], [6.444, 9.198, 22.372], [6.404, 7.452, 24.33], [3.964, 0.378, 18.967], [2.67, 3.79, 20.578], [6.399, 3.955, 24.328], [2.445, 5.707, 23.959], [2.555, 0.321, 20.506], [1.192, 2.2, 22.372], [4.134, 3.699, 16.636], [6.361, 1.854, 13.152], [6.444, 5.702, 22.371], [4.256, 9.129, 14.342], [1.194, 5.7, 22.374], [10.691, 2.138, 18.732], [8.23, 2.605, 19.321], [3.592, 0.458, 24.378], [9.165, 2.199, 22.564], [4.455, 7.984, 16.674], [1.154, 7.451, 24.335], [1.15, 0.456, 24.329], [10.606, 3.978, 20.689], [6.516, 5.9, 20.177], [5.223, 7.422, 20.747], [10.282, 0.451, 22.854], [4.541, 1.659, 14.201], [2.258, 0.62, 15.07], [1.446, 6.063, 12.253], [0.164, 4.663, 12.036], [7.618, 8.439, 18.327], [8.556, 0.647, 17.148], [4.227, 0.387, 16.918], [6.717, 9.566, 16.106], [8.284, 8.602, 12.673], [0.425, 1.608, 10.64], [5.174, 9.158, 18.823], [5.467, 2.022, 18.528], [6.841, 3.727, 12.729], [2.864, 2.088, 18.718], [3.223, 7.847, 13.791], [2.904, 9.636, 16.156], [3.103, 4.573, 15.112], [6.306, 7.971, 16.994], [5.106, 1.951, 16.273], [0.627, 6.008, 16.805], [4.038, 3.681, 18.807], [1.278, 5.516, 15.208], [0.086, 3.512, 13.265], [3.89, 6.225, 14.15], [2.144, 6.852, 17.349], [10.345, 4.336, 17.047]]}, "run_times": ["melt and quench of 2 cells with the learned potential PET-MAD, 64 runs (170 atoms): 4,254 to 5,451 s each on 4 vCPUs (AMD EPYC).", "r²SCAN relaxation, 128 runs (170 atoms): 150 to 1,060 s each on 16 vCPUs (AMD EPYC, Intel Xeon).", "HSE06 single point, 4 runs (170 atoms): 448 to 1,343 s each on 16 vCPUs (AMD EPYC, Intel Xeon)."]}